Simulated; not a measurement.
{"formula": "Sc3Mn2Ga9", "space_group": "Immm", "property": "vacancy", "of": {"defect": "Ga vacancy", "site": ["Ga", "8l", 0, 0.2876, 0.1382], "charge": 0}, "method": {"name": "r²SCAN supercell, relaxed in a fixed cell", "program": "dft", "known_error": "In 25 pure metals the vacancy's energy was 0.3 eV from the measured one on average and up to 1.1 eV off; no alloy or metallic compound was checked, and of magnetic compounds only two oxides, whose O vacancies were 0.3 and 0.9 eV too high."}, "notes": ["It is in an antiferromagnetic supercell of 84 atoms that repeats every 9.3 Å.", "In the compound the chemical potential of Ga is at most its element's, and wherever it is lower, the vacancy costs less by as much.", "An element's sites are numbered in the order in which the structure lists them.", "The remaining notes are on the crystal's structure and ground state.", "r²SCAN can give a metal moments that are too large, or that the real one lacks, and can choose the wrong order."], "structure": {"cell": {"a": 4.086, "b": 9.27, "c": 12.279}, "sites": [["Sc", "2a", 0, 0, 0], ["Sc", "4i", 0, 0, 0.2965], ["Mn", "4h", 0, 0.1713, 0.5], ["Ga", "2d", 0.5, 0, 0.5], ["Ga", "8l", 0, 0.2876, 0.1382], ["Ga", "8l", 0, 0.3666, 0.3489]], "relaxed_in": "r²SCAN", "starting_structure": "a guess, made by putting other elements into a known structure and scaling its cell"}, "values": {"formation_energy_with_its_atom_put_in_its_element_eV": 1.01, "the_same_with_no_atom_moved_eV": 1.52, "element_as": "α-Ga (space group Cmce)", "change_of_net_moment_muB": 0.2}, "ground_state": {"method": "r²SCAN", "program": "dft", "energy_above_hull_meV_per_atom": 13, "magnetic_order": "antiferromagnetic"}, "notes_on_the_results": {"notes": ["Of the sites that DFT relaxed, the cheapest is Ga2.", "Relaxing moves the nearest atoms: 4 Ga by between 0.47 Å inwards and 0.07 Å outwards; 2 Mn by 0.05 Å outwards; 2 Sc by 0.03 Å inwards. The only distance that shortens by 0.4 Å or more, to under 3.6 Å, is Ga–Ga, from 4.09 to 3.27 Å.", "A learned potential (PET-OMat) gave DFT its first guesses, and found no other low minimum by pushing the atoms around this vacancy. From the undistorted crystal, DFT reached the same energy. Also relaxed: Ga3, 0.03 eV higher (its largest move is Ga's 0.45 Å and its shortest new contact is Ga–Ga at 3.39 Å); Ga1, 0.21 eV higher (its largest move is Ga's 0.35 Å and its shortest new contact is Ga–Ga at 2.99 Å). Part of that comparison is only on the relaxation's coarser k-points."]}, "run_times": {"this_property": ["The learned potential PET-OMat, relaxations of a supercell with a vacancy (83 atoms, 3 defect positions): 63 s on 16 vCPUs (Intel Xeon).", "r²SCAN relaxation in a fixed cell, 7 runs (3×3×3 k-mesh, spin-polarised): from 4.0 min (83 atoms, 6 steps) to 10 min (83 atoms, 5 steps) on 16 vCPUs (Intel Xeon), summing to 51 min.", "r²SCAN single point, 7 runs (spin-polarised): from 26 s (28 atoms, 81 k-points) to 15 min (83 atoms, 120 k-points) on 16 vCPUs (Intel Xeon), summing to 42 min.", "Together these used 25 vCPU-hours.", "Its runs, timed or not, include those on the perfect crystal, but not any shared ones behind its element's energy."]}}